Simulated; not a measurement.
{"formula": "V2Fe3Al", "space_group": "Cmmm", "property": "electric field gradients and quadrupole couplings", "method": {"name": "r²SCAN", "program": "dft", "known_error": "In our tests on 74 crystals, none a known magnet or with a U, 83 quadrupole couplings lay typically 10% from the measured ones, but small ones can be far off, and in four salts with nearly degenerate d orbitals Fe's Mössbauer splittings were mostly 1.6 to 3 times too large."}, "notes": ["The gradients are for atoms at rest. Vzz is the tensor's principal value of largest size. A coupling is the size of eQVzz/h, for the isotope's tabulated quadrupole moment Q (Stone, IAEA, INDC(NDS)-0833, 2021). A site's number counts its element's sites in the structure's order.", "The gradients are those of the magnetic state, whose order, uneven filling of the orbitals or slight distortion can give a site a gradient or an asymmetry that the structure's symmetry forbids. Where it makes a site's atoms differ, the largest is given. An NQR line leaves out the hyperfine field of that order, which would split it.", "The remaining notes are on the crystal's structure and ground state.", "r²SCAN puts the magnetic metals Cr, Fe and Co too low in energy beside many of their compounds, so one that has been made can seem unstable, most of all where that element is among its competing phases.", "r²SCAN can give a metal moments that are too large, or that the real one lacks, and can choose the wrong order."], "caution": "Some of these results are doubtful; see the notes after them.", "structure": {"cell": {"a": 4.127, "b": 12.239, "c": 2.845}, "sites": [["V", "4i", 0, 0.3362, 0], ["Fe", "2c", 0.5, 0, 0.5], ["Fe", "4j", 0, 0.1728, 0.5], ["Al", "2a", 0, 0, 0]], "relaxed_in": "r²SCAN", "starting_structure": "a calculated one from the Alexandria database"}, "values": {"sites": {"V": {"Vzz_1e21_V_per_m2": 0.71, "asymmetry": 0.7, "isotope": "51V", "quadrupole_coupling_size_MHz": 0.895, "highest_NQR_line_MHz": 0.182}, "Fe1": {"Vzz_1e21_V_per_m2": -1.56, "asymmetry": 0.34}, "Fe2": {"Vzz_1e21_V_per_m2": 1.05, "asymmetry": 0.89}, "Al": {"Vzz_1e21_V_per_m2": 1.55, "asymmetry": 0.61, "Vzz_axis": "along c", "isotope": "27Al", "quadrupole_coupling_size_MHz": 5.48, "highest_NQR_line_MHz": 1.55}}}, "ground_state": {"method": "r²SCAN", "program": "dft", "energy_above_hull_meV_per_atom": 86, "magnetic_order": "antiferromagnetic"}, "notes_on_the_results": {"notes": ["By Löwdin's projections, Al's p orbital along the axis of Vzz holds 0.79 electrons, and the two across it 1.00 each on average. These counts move charge from anions to cations, so they compare only between sites with like neighbours, and to about 0.03 electron. In our tests such counts followed large changes of a gradient, but not always those of about 10%.", "At V, Fe1 and Fe2, a coarser mesh of k-points may change the gradient by up to a quarter, or by 0.04 × 10²¹ V/m² where it is small.", "Where the asymmetry is near 1, Vzz's sign and axis say little."]}, "run_times": {"this_property": ["r²SCAN single point with electric field gradients, 2 runs (12 atoms, spin-polarised): 93 s (576 k-points) and 2.7 min (1,344 k-points) on 16 vCPUs (Intel Xeon).", "r²SCAN single point (12 atoms, 576 k-points, spin-polarised): 79 s on 16 vCPUs (Intel Xeon).", "Together these used 89 vCPU-minutes."]}}